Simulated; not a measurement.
{"formula": "RuGa", "space_group": "Pm-3m", "property": "phonon-limited electrical resistivity", "method": {"name": "Harmonic phonons and their coupling to the electrons by linear response in r²SCAN, without spin–orbit coupling, and then the Boltzmann equation, whose result our own script scales to the converged plasma energy", "program": "dft", "known_error": "In our tests it gave 0.35 to 1.6 times the measured resistivities of 37 compounds, and typically 0.85 times."}, "notes": ["The mesh of phonons stands for a supercell 13 Å wide. The electrons' smearing of 0.4 eV, with which the phonons were calculated, can hide a weak charge-density wave. For the sums over the Fermi surface, the phonons and their coupling were interpolated onto a much denser mesh.", "The wire is a square one along an edge of the cubic cell, whose walls scatter every electron diffusely. Wires in other directions may differ: in our two tests on cubic metals, they gave up to 7% more in NiAl, and about twice as much in ReO₃.", "Spin fluctuations are left out, and if they are strong here they would add to the resistivity.", "In our tests on 20 superconductors, λ in r²SCAN was typically 1.5 times the value inferred from experiment."], "caution": "Some of these results are doubtful; see the notes after them.", "structure": {"cell": {"a": 2.998}, "sites": [["Ru", "1a", 0, 0, 0], ["Ga", "1b", 0.5, 0.5, 0.5]], "relaxed_in": "r²SCAN", "starting_structure": "a measured one from the Crystallography Open Database"}, "values": {"resistivity_300K_microohm_cm": 11, "resistivity_rise_300K_percent_per_K": 0.35, "resistivity_77K_microohm_cm": 1.8, "resistivity_of_8nm_wire_along_best_of_three_axes_300K_microohm_cm": 16, "current_weighted_mean_free_path_300K_nm": 6.0, "drude_lifetime_300K_fs": 8.0, "electronic_thermal_conductivity_by_wiedemann_franz_300K_W_per_m_K": 70, "plasma_energy_eV": 7.6, "root_mean_square_fermi_speed_1e6_m_per_s": 0.58, "states_of_both_spins_at_fermi_level_per_eV_per_atom": 0.88, "electron_phonon_coupling_lambda": 0.5, "transport_electron_phonon_coupling": 0.57, "phonon_energy_below_which_half_of_the_transport_coupling_lies_meV": 15, "phonon_energy_below_which_half_of_the_resistivity_at_77K_lies_meV": 14}, "ground_state": {"method": "r²SCAN", "program": "dft", "energy_above_hull_meV_per_atom": 5, "magnetic_order": "none"}, "notes_on_the_results": {"notes": ["In μΩ cm, the resistivity is 1207 times the transport coupling, λ_tr, over the square of the plasma energy in eV, times 0.97 for how fully 300 K excites the phonons, and times 0.92 for the rest: the current favours the states that scatter least, and the bands change within kT of the Fermi level. The rise with temperature and the value at 77 K are by Ziman's formula, which at 77 K lay 10 to 80% above the full Boltzmann equation in our tests.", "The mean free path isn't scaled to the converged plasma energy, and its convergence with the mesh for the Fermi surface wasn't checked. With an eighth of the points on the mesh for the Fermi surface, the resistivity comes out within 1%, and the wire's differs by under 1%. The full mesh's density of states is within 3% of the converged one. The phonons' own mesh wasn't refined. At q = (0.5, 0, 0) and q = (0.5, 0.5, 0) in the reciprocal axes of the cell that is given, where a distortion would double the primitive cell, the phonons are merely interpolated, so an instability there could be missed.", "The remaining notes are on the crystal's structure and ground state.", "Learned potentials relaxed some other structures of this formula and put them higher, and DFT didn't calculate them, so one may still be lower."]}, "run_times": {"this_property": ["r²SCAN single point (2 atoms, 500 k-points): 3 s on 4 vCPUs (AMD EPYC).", "r²SCAN relaxation, 2 runs (2 atoms): 5 s (3,456 k-points, 4 steps) and 5 s (8,788 k-points, 2 steps) on 4 vCPUs (Intel Xeon 6975P-C).", "r²SCAN DFPT electron–phonon coupling with its ground state, Boltzmann resistivity and Eliashberg equations (2 atoms, 1,458 k-points, 54-point q-mesh, 27,648-point fine k- and q-mesh): 3.6 min on 16 vCPUs (AMD EPYC).", "Together these used 59 vCPU-minutes."]}}